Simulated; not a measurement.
{"formula": "BaSnN2", "space_group": "I-42d", "property": "electronic permittivity and Born charges", "method": {"name": "HSE06 perturbation theory, with the ions held, on the structure from r²SCAN", "program": "dft", "known_error": "In our tests of HSE06 on 19 crystals without moments, the electronic permittivity was typically 2% from the measured one, and at worst 35% too low."}, "notes": ["The indices and the reflectance, at normal incidence, hold well below the gap and above the vibrations, and the polarisability is by Clausius and Mossotti's relation. A single permittivity is a mean over directions, and the single index and the reflectance follow from the mean electronic permittivity. The principal indices are listed lowest first, and the birefringence is their spread.", "Tensors have x along a and y in the plane of a and b, and a Born tensor is that of the atom at its site's listed position, with a row for each direction of the field.", "The structure's stability wasn't tested in HSE06.", "The values leave out spin–orbit coupling.", "The remaining notes are on the crystal's structure and ground state.", "The gap in r²SCAN is typically 20 to 30% too narrow, by our tests."], "values": {"electronic_permittivity": 5.87, "refractive_index": 2.42, "principal_refractive_indices": [2.329, 2.467, 2.467], "birefringence": 0.139, "reflectance_below_the_gap": 0.173, "electronic_polarisability_Å3_per_formula_unit": 11.0, "electronic_permittivity_tensor": [[6.09, 0, 0], [0, 6.09, 0], [0, 0, 5.42]], "born_charges_e": [{"site": "Ba", "mean": 2.7, "tensor": [[2.92, 0.03, 0], [-0.03, 2.92, 0], [0, 0, 2.24]]}, {"site": "Sn", "mean": 3.25, "tensor": [[3.42, -0.64, 0], [0.64, 3.42, 0], [0, 0, 2.9]]}, {"site": "N", "mean": -2.97, "tensor": [[-2.96, 0, 0], [0, -3.38, 0.29], [0, 0.61, -2.57]]}]}, "structure": {"cell": {"a": 6.135, "c": 7.884}, "sites": [["Ba", "4a", 0, 0, 0], ["Sn", "4b", 0, 0, 0.5], ["N", "8d", 0.3362, 0.25, 0.125]], "relaxed_in": "r²SCAN", "starting_structure": "a calculated one from the Alexandria database"}, "ground_state": {"method": "r²SCAN", "program": "dft", "energy_above_hull_meV_per_atom": 82, "magnetic_order": "none"}, "run_times": {"this_property": ["HSE06 single point (8 atoms, 3×3×3 k-mesh): 11 s on 16 vCPUs (Intel Xeon).", "HSE06 DFPT permittivity and Born charges with their ground state (8 atoms, 3×3×3 k-mesh, further k-points of its own for the field's response): 75 s on 16 vCPUs (Intel Xeon).", "Together these used 23 vCPU-minutes."]}}